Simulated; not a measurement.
{"formula": "MnCoIrSn", "space_group": "F-43m", "property": "optical response and colour of a metal", "method": {"name": "r²SCAN", "program": "dft", "known_error": "In our tests on 21 metals, its reflectance near 633 nm missed the measured one by 4 percentage points in the median, but by 19 to 28 in copper, TiN and AuAl₂, and in an earlier test by 38 in VN."}, "notes": ["The spectrum is that of independent particles, without local fields or spin–orbit coupling. The free electrons' damping isn't calculated, but taken as 0.1 eV. The transitions between bands are smeared by 0.1 eV, and their lifetimes, which would smooth peaks and dips, are left out.", "A reflectance is a flat surface's at normal incidence, and the colour is that of its mirror reflection in daylight. They and ε are means over polarisations. The film is free-standing and has that mean ε, and the sunlight is AM1.5G. The sphere is far smaller than the wavelength, and a value for a range is a mean over photon energy. The dip is the lowest clear local minimum from 390 to 750 nm, and its place is only rough.", "These are the figures of the magnetic order that is given, and can change much with that order. The plasma energy and colour can be far off if the moments are false.", "The lowest plasmon is taken as the first energy at which ε₁ rises through zero with an ε₂ under 2, or under 5 if that zero is sharp. The strongest peak of energy loss can lie far higher. Over 8 eV ε₁ often grazes zero, so the plasmon can be many eV wide, and another zero could have counted. Its energy hasn't been tested against measurement.", "The remaining notes are on the crystal's structure and ground state.", "r²SCAN puts the magnetic metals Cr, Fe and Co too low in energy beside many of their compounds, so one that has been made can seem unstable, most of all where that element is among its competing phases.", "r²SCAN can give a metal moments that are too large, or that the real one lacks, and can choose the wrong order."], "values": {"unscreened_plasma_energy_of_free_electrons_eV": 4.9, "lowest_plasmon_eV": 14.29, "interband_onset_eV": null, "reflectance_percent": {"450 nm": 49, "550 nm": 44, "633 nm": 40, "650 nm": 39}, "permittivity_at_633_nm": {"ε1": 11, "ε2": 12}, "dip_in_reflectance": {"wavelength_nm": 410, "reflectance_percent": 45}, "interband_ε2": {"0.5 eV": 23, "0.75 eV": 10, "1 eV": 5.5, "1.25 eV": 8.2, "1.5 eV": 9.4, "2 eV": 12, "3 eV": 15, "5 eV": 10}, "colour_CIELAB": {"L*": 72, "a*": -4, "b*": -4, "C*": 6}, "sunlight_absorbed_by_an_opaque_piece_percent": 52, "daylight_through_a_10_nm_film_percent": 27, "absorption_of_a_small_sphere_in_water_um2_per_um3": {"400 to 700 nm": 10, "700 to 1350 nm": 9.3}, "mean_interband_ε2_from_800_to_2500_nm": 10}, "structure": {"cell": {"a": 6.164}, "sites": [["Mn", "4a", 0, 0, 0], ["Co", "4c", 0.25, 0.25, 0.25], ["Ir", "4d", 0.75, 0.75, 0.75], ["Sn", "4b", 0.5, 0.5, 0.5]], "relaxed_in": "r²SCAN", "starting_structure": "a calculated one from the Open Quantum Materials Database"}, "ground_state": {"method": "r²SCAN", "program": "dft", "energy_above_hull_meV_per_atom": 6, "magnetic_order": "ferromagnetic"}, "notes_on_the_results": {"notes": ["The mean ε₁ first rises through zero at 1.17 eV, but with an ε₂ of 8.8 that is too damped to count as a plasmon. The lowest zero that is sharp, or has little loss, is the plasmon at 14.29 eV.", "Up to 8 eV, the mean ε₂ of the transitions between bands has a local peak of 19 at 2.5 eV. It is already over 1 at 0.3 eV, the lowest energy that is looked at, so no onset is given. A clear window, in which it stays under 1 just above the plasmon, is looked for only where the plasmon lies under 5 eV.", "Between 0.5 and 5 eV, a small sphere of it in water absorbs with its most prominent peak at 1.09 eV, where its cross-section for each volume is 15 μm² per μm³ and ε is −3.4 + 8.1i. By 5 eV that cross-section has risen further, to 43. The sphere's plasmon needs ε₁ near −3.5 and a small ε₂."]}, "run_times": {"this_property": ["r²SCAN single point with independent-particle optics (4 atoms, 15×15×15 k-mesh, 70 bands, k·p interpolation between the k-points, spin-polarised): 1.8 min on 4 vCPUs (Intel Xeon)."]}}